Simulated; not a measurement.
{"formula": "SrZnOS", "space_group": "P2_12_12_1", "property": "spin–orbit splittings at the band edges", "method": {"name": "r²SCAN with spin–orbit coupling", "program": "dft", "known_error": "In our tests on 11 semiconductors with no atom heavier than tellurium, r²SCAN's split-off energies were typically 5% under the measured ones (in Carrier and Wei, arXiv:cond-mat/0403409), while its gaps are usually too narrow, and its spin splittings have had only one test against measurement (Sakano et al., arXiv:1205.3005)."}, "notes": ["The bands, and so the gap, were made self-consistent with spin–orbit coupling, with no atom moved.", "Coordinates of k are in the reciprocal axes of the conventional cell.", "The remaining notes are on the crystal's structure and ground state.", "The gap in r²SCAN is typically 20 to 30% too narrow, by our tests."], "structure": {"cell": {"a": 5.942, "b": 6.692, "c": 7.617}, "sites": [["Sr", "4a", 0.0978, 0.022, 0.1415], ["Zn", "4a", 0.0777, 0.6616, 0.8882], ["O", "4a", 0.1334, 0.208, 0.4156], ["S", "4a", 0.1126, 0.3186, 0.8473]], "relaxed_in": "r²SCAN", "starting_structure": "a calculated one from the Open Quantum Materials Database"}, "values": {"r²SCAN_gap_without_the_coupling_eV": 3.25, "r²SCAN_gap_with_the_coupling_eV": 3.24, "valence_top_at": "near k = (0, 0.04, 0)", "conduction_bottom_at": "Γ", "valence_spin_splitting_meV": 10, "valence_spin_splitting_coefficient_α_eV_Å": 0.13, "conduction_spin_splitting_meV": 0, "conduction_spin_splitting_coefficient_α_eV_Å": "under 0.05"}, "ground_state": {"method": "r²SCAN", "program": "dft", "energy_above_hull_meV_per_atom": 42, "magnetic_order": "none"}, "notes_on_the_results": {"notes": ["Without the coupling, the valence edge at Γ has three levels within 200 meV. With it, the second pair of levels there lies 38 meV lower than the first, and the third 212 meV lower. The closest fit to one threefold level has a split-off energy of 45 meV. That doesn't count as a value, since unrelated levels can fit so small an energy by chance.", "Without the coupling, the conduction edge isn't a threefold level that lies clear of the other bands, so it gets no split-off energy.", "Spins at the valence edge: the band's two branches lie 10 meV apart. The edge lies 0.039 Å⁻¹ from Γ, where time reversal makes them meet, and 2.6 meV higher than the band there. Near Γ they part by 2αk, with a linear coefficient α of 0.13 eV Å along [0 1 0] and next to nothing across it. The spins keep mostly to one axis, along [0 1 0]. Their component along it makes up 99% of their squared length, with each direction of k weighted by its splitting squared. Rashba's pattern makes up 0% of the spins' squared length, with the same weights.", "Spins at the conduction edge: the band's two branches lie within 1 meV of each other. Near Γ they have no splitting that is linear in k, or one with a coefficient under 0.05 eV Å.", "The remaining notes are on the crystal's structure and ground state.", "The crystal lies 42 meV per atom above another structure of this formula, one from OQMD in space group P6_3mc."]}, "run_times": {"this_property": ["r²SCAN+SOC single point with band energies (16 atoms, 36 k-points, with a search for the band edges over many further k-points): 2.0 min on 16 vCPUs (Intel Xeon)."]}}